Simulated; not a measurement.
{"formula": "Ba4GdPt3O12", "space_group": "C2/m", "property": "Mössbauer parameters", "of": {"nucleus": "155Gd"}, "method": {"name": "r²SCAN", "program": "dft", "known_error": "In our tests its isomer shifts missed 17 measured ones by 0.02 mm/s on average, of a range of 0.7."}, "notes": ["The parameters are for atoms at rest. Velocities are for the γ ray of 86.5 keV. The coupling is eQVzz, for the ground level's tabulated quadrupole moment Q of +1270 mb (Stone, IAEA, INDC(NDS)-0833, 2021).", "The isomer shift is against a source in SmPd₃, from the density at the nucleus by a straight line that is fitted to the measured shifts of 17 sites. Thirteen of those sites are in closely related silicides, and none is in an oxide. In our tests on three metals, Vzz was 0.4 to 1.6 times the measured one.", "Spin–orbit coupling is left out, which can move the gradients at and beside Gd and Pt. In our tests it moved some heavy elements' by next to nothing, and Bi's in Bi₂Se₃ by over half.", "The gradients are those of the magnetic state, whose order, uneven filling of the orbitals or slight distortion can give a site a gradient or an asymmetry that the structure's symmetry forbids.", "The remaining notes are on the crystal's structure and ground state.", "Without a U, r²SCAN can turn an insulating oxide or halide with moments into a metal.", "r²SCAN can choose the wrong magnetic order in a metal."], "caution": "The crystal's structure or ground state is in some doubt; see the notes after the results.", "values": {"sites": {"Gd": {"isomer_shift_mm_per_s": 0.46, "quadrupole_coupling_mm_per_s": -1.76, "Vzz_1e21_V_per_m2": -4.01, "asymmetry": 0.16, "Vzz_axis": "at 43° to its shortest bond (to O)"}}}, "structure": {"cell": {"a": 10.203, "b": 5.863, "c": 11.129, "beta": 113.54}, "sites": [["Ba", "4i", 0.1313, 0, 0.3737], ["Ba", "4i", 0.2739, 0, 0.8618], ["Gd", "2a", 0, 0, 0], ["Pt", "2d", 0, 0.5, 0.5], ["Pt", "4i", 0.4334, 0, 0.235], ["O", "4i", 0.2396, 0, 0.095], ["O", "4i", 0.376, 0, 0.6038], ["O", "8j", 0.0066, 0.2593, 0.8561], ["O", "8j", 0.1119, 0.2778, 0.6451]], "relaxed_in": "r²SCAN", "starting_structure": "a guess, made by putting other elements into another crystal's structure, and relaxing or resizing it with learned potentials"}, "ground_state": {"method": "r²SCAN", "program": "dft", "energy_above_hull_meV_per_atom": 7, "magnetic_order": "ferromagnetic"}, "notes_on_the_results": {"notes": ["No hyperfine field is given, since in our tests at Eu and Gd its contact part was 3 to 8 times the whole measured field.", "The remaining notes are on the crystal's structure and ground state.", "The ground state's Fermi level lies about 0.2 eV below a gap of about 2.3 eV, with 1 hole between them for every 20 atoms. A functional without exact exchange, or a high symmetry, can spread out a carrier that the real crystal traps."]}, "run_times": {"this_property": ["r²SCAN single point with electric field gradients, 2 runs (20 atoms, spin-polarised): 1.7 min (324 k-points) and 3.2 min (605 k-points) on 16 vCPUs (AMD EPYC)."]}}